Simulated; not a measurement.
{"formula": "Sr2Au3Ga4Si2", "space_group": "Cmmm", "property": "Bader charges", "method": {"name": "r²SCAN, with Bader's analysis of the density", "program": "our DFT code", "known_error": "In our tests on over 100 crystals, our DFT code's and VASP's mean charges of an element differed by 0.01 e in the median, and by about 0.3 e at most, in perchlorates, where our DFT code's match a calculation with all the electrons."}, "notes": ["A Bader charge is not an oxidation state: in a salt it's usually smaller, and in an alloy it also counts how the atoms share the space.", "Our own script averages the atoms' charges, and gives any maximum of the density on a bond between two like atoms of a non-metal or metalloid to those atoms.", "Electrons between the atoms, as in an electride, count as an atom's unless the density has a maximum there.", "The values leave out spin–orbit coupling."], "values": {"mean_charges_e": {"Sr": 1.41, "Au": -1.21, "Ga": 0.44, "Si": -0.47}, "mean_basin_volumes_Å3": {"Sr": 18.6, "Au": 26.3, "Ga": 16.5, "Si": 24.4}}, "structure": {"cell": {"a": 4.244, "b": 24.299, "c": 4.475}, "sites": [["Sr", "4i", 0, 0.1733, 0], ["Au", "2a", 0, 0, 0], ["Au", "4j", 0, 0.3765, 0.5], ["Ga", "4i", 0, 0.4376, 0], ["Ga", "4j", 0, 0.0591, 0.5], ["Si", "4j", 0, 0.2751, 0.5]], "relaxed_in": "r²SCAN", "starting_structure": "a calculated one, made by putting other elements into a structure from the Materials Project or the Crystallography Open Database and relaxing it with the learned potential PET-OMat"}, "ground_state": {"method": "r²SCAN", "program": "our DFT code", "energy_above_hull_meV_per_atom": 27, "magnetic_order": "none"}, "run_times": {"this_property": ["Our DFT code, r²SCAN single point with Bader charges (11 atoms, 495 k-points): 15 s on 16 vCPUs (AMD EPYC)."]}}